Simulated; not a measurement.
{"formula": "TaGe2", "space_group": "I4/mmm", "property": "relaxed structure and formation energy", "method": {"name": "r²SCAN", "program": "dft", "known_error": "On alloys and other crystals with few anions or none in our tests, it missed measured formation enthalpies by 0.05 eV per atom and volumes by 1.5% on average. Its competing phases and elements may have used any of our builds. Put on one zero, their energies agreed within 0.13 meV per atom in nine of ten, but about one magnetic run in fifty ended in another state."}, "notes": ["A learned potential took the relaxation's first steps, and DFT finished it. No distortion of lower symmetry was looked for, except any that an order of spins or orbitals brings, so the crystal may be unstable against one.", "The values with spin–orbit coupling rest on a further run, with no atom moved. All the others leave it out.", "The hull is built from a list of measured and predicted phases of these elements, in the same method. Most of those were relaxed by a learned potential and then loosely by DFT, which in a few left the potential's cell as it was.", "In our tests the cohesive energies of 22 transition metals missed by 0.4 eV per atom on average, and a compound carries its elements' errors in proportion.", "The states at the Fermi level are averaged over about 0.1 eV.", "The formation energy is relative to bcc Ta and diamond Ge."], "structure": {"cell": {"a": 3.378, "c": 8.457}, "sites": [["Ta", "2a", 0, 0, 0], ["Ge", "4e", 0, 0, 0.3362]], "relaxed_in": "r²SCAN", "before_relaxation": {"source": "a calculated one from the Alexandria database", "space_group": "I4/mmm", "cell": {"a": 3.402, "c": 8.536}, "sites": [["Ta", "2a", 0, 0, 0], ["Ge", "4e", 0, 0, 0.3362]]}}, "values": {"formation_energy_eV_per_atom": -0.146, "energy_above_hull_meV_per_atom": 77, "cohesive_energy_eV_per_atom": 5.38, "band_gap_eV": 0.0, "states_at_fermi_level_per_eV_per_atom": 0.25, "unenhanced_sommerfeld_coefficient_mJ_per_K2_per_mol_of_atoms": 0.59, "density_g_per_cm3": 11.22, "volume_Å3_per_atom": 16.09, "magnetic_order": "none", "formation_energy_with_spin_orbit_eV_per_atom": -0.146, "band_gap_with_spin_orbit_eV": 0.0, "states_at_fermi_level_with_spin_orbit_per_eV_per_atom": 0.24, "dimensions_of_bonding": 3, "is_polar": false, "nearest_neighbours_Å": {"Ta–Ge": 2.76}, "neighbours": {"Ta": "10 Ge (8 at 2.76 and 2 at 2.84 Å) and 4 Ta at 3.38 Å", "Ge": "5 Ta (4 at 2.76 and 1 at 2.84 Å) and 5 Ge (1 at 2.77 and 4 at 2.80 Å)"}, "lowest_mixture_of_other_formulas": [{"formula": "Ta5Ge3", "space_group": "I4/mcm", "share_of_atoms": 0.533, "formation_energy_eV_per_atom": -0.418, "structure_is_from": "our own calculations"}, {"formula": "Ge", "share_of_atoms": 0.467}], "energy_above_that_mixture_meV_per_atom": 77}, "measured": ["Measured on TaGe2 (C40, P6222): band gap 0 eV (a metal, no gap).", "Measured on TaGe2 (phase not stated): band gap 0 eV (metallic, no gap).", "Measured on TaGe2 (CrSi2 type, P6222): density 11.28 g/cm³ (pycnometric).", "Measured on TaGe2 (CrSi2 type, P6222): density 11.392 g/cm³ (X-ray density).", "Measured on TaGe2 (P6222): volume 15.79 Å³/atom (diffraction)."], "notes_on_the_results": {"notes": ["Another structure of this formula, a measured one (COD 1528656) in space group P6_222, lies 51 meV per atom below the crystal. That structure has a formation energy of −0.197 eV per atom and 16.0 Å³ per atom, and is listed with 9 atoms in its primitive cell. On its own mesh of k-points, that structure's gap is zero in r²SCAN.", "No lower state came from starting with parallel spins."]}, "run_times": {"relaxation_and_ground_state": ["The learned potential PET-MAD, first guess at the structure, which DFT may not use (3 atoms): 13 s on 4 vCPUs (Intel Xeon).", "r²SCAN single point, 4 runs (3 atoms): from 5 s (200 k-points, spin-polarised) to 7 s (864 k-points, spin-polarised, light settings) on 4 vCPUs (AMD EPYC), summing to 24 s.", "r²SCAN relaxation (3 atoms, 864 k-points, 6 steps): 10 s on 4 vCPUs (AMD EPYC).", "r²SCAN relaxation (3 atoms, 4,608 k-points, 6 steps): 11 s on 16 vCPUs (AMD EPYC).", "r²SCAN single point with band energies (3 atoms, 864 k-points, bands at 387 k-points): 10 s on 4 vCPUs (AMD EPYC).", "r²SCAN single point with density of states (3 atoms, 3,087 k-points): 14 s on 4 vCPUs (AMD EPYC).", "r²SCAN+SOC single point with density of states (3 atoms, 3,087 k-points): 13 s on 16 vCPUs (AMD EPYC).", "Together these used 11 vCPU-minutes."]}}